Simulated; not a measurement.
{"series": "added HX (11.2 per nm², or 6 for each (1×1) cell of the unreconstructed face), on bare 4H-SiC(11-20)", "what_changes": "the halogen X", "about": "These values are gathered from the members' own records, and the series may have further members that aren't given here. A pair of members is compared in the methods that have both. The methods disagree on it if two put it in opposite orders, each by more than any stated margin, and it's otherwise too close to tell if one is within that margin. Signs are counted likewise. A percentage is null where the mean size is within the margin. Agreement between methods doesn't show that they're right.", "quantities": [{"quantity": "the mean energy of HX(g) → HX(surface, split or whole), in eV", "methods_and_checks": ["r²SCAN+rVV10, on the lowest structures that a search on learned potentials and DFT's relaxations found. A mean or a change counts from the starting surface. RPBE, rev-vdW-DF2 and HSE06 are single points on the r²SCAN+rVV10 structures and lattice, and of those only rev-vdW-DF2 has dispersion. The cell keeps the untreated lattice, so a modified layer can be strained. Energies have no zero-point, thermal or spin–orbit terms, and none is a barrier. Against measurements, r²SCAN+rVV10 overbound atoms on metals by a mean 12% of their bonds (28% for halogens), where RPBE erred by 5%, and its shifts of levels were off by 38%. Both missed our marks. No binding energy was checked on a semiconductor."], "agreement": {"margin": 0.03, "all methods": {"on_each_pair's_order": {"agree": 3, "disagree": 0}}, "RPBE against r²SCAN+rVV10": {"on_each_pair's_order": {"agree": 3, "disagree": 0}, "mean_difference": 0.657, "mean_absolute_difference_as_percent_of_the_mean_size": 24.6}, "rev-vdW-DF2 against r²SCAN+rVV10": {"on_each_pair's_order": {"agree": 3, "disagree": 0}, "mean_difference": 0.2, "mean_absolute_difference_as_percent_of_the_mean_size": 7.5}, "HSE06 against r²SCAN+rVV10": {"on_each_pair's_order": {"agree": 3, "disagree": 0}, "mean_difference": 0.253, "mean_absolute_difference_as_percent_of_the_mean_size": 9.5}}}, {"quantity": "the rise of the vacuum level over the slab's inside, in eV", "methods_and_checks": ["r²SCAN+rVV10, on the lowest structures that a search on learned potentials and DFT's relaxations found. A mean or a change counts from the starting surface. RPBE, rev-vdW-DF2 and HSE06 are single points on the r²SCAN+rVV10 structures and lattice, and of those only rev-vdW-DF2 has dispersion. The cell keeps the untreated lattice, so a modified layer can be strained. Energies have no zero-point, thermal or spin–orbit terms, and none is a barrier. Against measurements, r²SCAN+rVV10 overbound atoms on metals by a mean 12% of their bonds (28% for halogens), where RPBE erred by 5%, and its shifts of levels were off by 38%. Both missed our marks. No binding energy was checked on a semiconductor. A rebuilt layer's shift of levels depends on the structure that its search ended in, which all the methods share. In 76 such layers a second search moved it by a mean 22% (0.24 eV) in r²SCAN+rVV10, and by up to 2 eV, with a change of sign. It moved 78 plain overlayers' shifts by a mean 4%, and seven of those by 0.05 to 0.5 eV."], "agreement": {"margin": 0.03, "all methods": {"on_each_pair's_order": {"agree": 1, "disagree": 0, "too_close_to_tell": 2}}, "RPBE against r²SCAN+rVV10": {"on_each_pair's_order": {"agree": 1, "disagree": 0, "too_close_to_tell": 2}, "mean_difference": 0.00667, "mean_absolute_difference_as_percent_of_the_mean_size": 3.3}, "rev-vdW-DF2 against r²SCAN+rVV10": {"on_each_pair's_order": {"agree": 1, "disagree": 0, "too_close_to_tell": 2}, "mean_difference": -0.0733, "mean_absolute_difference_as_percent_of_the_mean_size": 9.0}, "HSE06 against r²SCAN+rVV10": {"on_each_pair's_order": {"agree": 1, "disagree": 0, "too_close_to_tell": 2}, "mean_difference": 0.13, "mean_absolute_difference_as_percent_of_the_mean_size": 15.9}}}, {"quantity": "the energy to take off SiX₃(g), in eV"}, {"quantity": "the energy to take off SiX₄(g), in eV", "methods_and_checks": ["r²SCAN+rVV10. Each value is one local removal from the lowest structure that a search found, with ligands from within 5 Å. What stays behind was only relaxed, so a value is an upper bound, and can jump by several eV between members with the atom that was within reach and how well its hole heals. All the methods share those structures, so their agreement doesn't make such a jump a trend in etching. None has been checked against a measurement. RPBE, rev-vdW-DF2 and HSE06 are single points on the r²SCAN+rVV10 structures and lattice, and of those only rev-vdW-DF2 has dispersion. The cell keeps the untreated lattice, so a modified layer can be strained. Energies have no zero-point, thermal or spin–orbit terms, and none is a barrier."], "agreement": {"margin": 0.03, "all methods": {"on_each_pair's_order": {"agree": 3, "disagree": 0}}, "RPBE against r²SCAN+rVV10": {"on_each_pair's_order": {"agree": 3, "disagree": 0}, "mean_difference": -1.2, "mean_absolute_difference_as_percent_of_the_mean_size": 49.7}, "rev-vdW-DF2 against r²SCAN+rVV10": {"on_each_pair's_order": {"agree": 3, "disagree": 0}, "mean_difference": -0.223, "mean_absolute_difference_as_percent_of_the_mean_size": 9.3}, "HSE06 against r²SCAN+rVV10": {"on_each_pair's_order": {"agree": 3, "disagree": 0}, "mean_difference": -0.543, "mean_absolute_difference_as_percent_of_the_mean_size": 22.6}}}, {"quantity": "the energy to take off CX₄(g), in eV", "methods_and_checks": ["r²SCAN+rVV10. Each value is one local removal from the lowest structure that a search found, with ligands from within 5 Å. What stays behind was only relaxed, so a value is an upper bound, and can jump by several eV between members with the atom that was within reach and how well its hole heals. All the methods share those structures, so their agreement doesn't make such a jump a trend in etching. None has been checked against a measurement. RPBE, rev-vdW-DF2 and HSE06 are single points on the r²SCAN+rVV10 structures and lattice, and of those only rev-vdW-DF2 has dispersion. The cell keeps the untreated lattice, so a modified layer can be strained. Energies have no zero-point, thermal or spin–orbit terms, and none is a barrier."], "agreement": {"margin": 0.03, "all methods": {"on_each_pair's_order": {"agree": 3, "disagree": 0}}, "RPBE against r²SCAN+rVV10": {"on_each_pair's_order": {"agree": 3, "disagree": 0}, "mean_difference": -1.93, "mean_absolute_difference_as_percent_of_the_mean_size": 21.4}, "rev-vdW-DF2 against r²SCAN+rVV10": {"on_each_pair's_order": {"agree": 3, "disagree": 0}, "mean_difference": -0.84, "mean_absolute_difference_as_percent_of_the_mean_size": 9.4}, "HSE06 against r²SCAN+rVV10": {"on_each_pair's_order": {"agree": 3, "disagree": 0}, "mean_difference": -0.823, "mean_absolute_difference_as_percent_of_the_mean_size": 9.2}}}]}